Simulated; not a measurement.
{"formula": "NaTl2CuF8", "space_group": "P-1", "property": "orbital make-up of the electronic states", "method": {"name": "r²SCAN+U (U = 3 eV on Cu), with Löwdin's projections of the states", "program": "our DFT code", "known_error": "In our tests on eleven compounds of Cr to Ni, VASP's U, which acts on other orbitals than our DFT code's, gave the d states 1 to 9 points more of the valence edge, in one made the lowest empty state another band's, and moved the d states' centre up by up to 0.4 eV and the anion's p down by up to 0.6 in the five where those were compared, while another choice of orbitals often changes a share by 10 to 60% of itself."}, "notes": ["Our DFT code projects the states on free atoms' orbitals, made orthogonal by Löwdin's method, and our own script averages over energy, so counts and shares are approximate.", "A shell's centre is the mean energy of the middle 80% of its filled states, over all its element's atoms, and its marks are the means around their 10% and 90% points. Its count includes its share of the bonds, so a formally empty shell has one too.", "What a shell has below the lowest energy that is counted, as in the 2s bands of N, O and F, is left out, so its count can be short.", "Energies are from the Fermi level, and states are counted down to −12 eV, or −17 for Tl 6s. A shell may have gaps between its marks, so its centre is a mean and needn't be a level. Weight in a distant band can pull a mark far out, and the centre too.", "The U lowers the filled states of the shell that it acts on and raises the empty ones, so these figures depend on its size.", "Densities of states are of both spins, and are converged to about 5%, except beside narrow peaks and in dips. Those at the Fermi level are averaged over about 0.1 eV, so beside a steep edge they take in its tail.", "The rest of the states lies in shells that aren't named, such as most elements' outer s, or in no orbital, as between the atoms. Most metals' empty p shells aren't projected on, so their neighbours' counts and shares take in part of that weight.", "These states are calculated without spin–orbit coupling, which would split Tl 6p.", "The remaining notes are on the crystal's structure and ground state.", "r²SCAN+U can choose the wrong magnetic order, or give one to a crystal that really has none."], "caution": "The crystal's structure or ground state is in some doubt; see the notes after the results.", "values": {"filled_shells": {"Tl 6s": {"electrons_per_atom": 0.9, "centre_eV": -5.92, "lower_mark_eV": -8.3, "upper_mark_eV": -0.3}, "Tl 6p": {"electrons_per_atom": 0.5, "centre_eV": -5.68, "lower_mark_eV": -7.0, "upper_mark_eV": -4.1}, "Cu 3d": {"electrons_per_atom": 9.1, "centre_eV": -5.07, "lower_mark_eV": -7.3, "upper_mark_eV": -3.5}, "F 2p": {"electrons_per_atom": 5.6, "centre_eV": -5.0, "lower_mark_eV": -7.1, "upper_mark_eV": -3.8}}, "states_at_the_fermi_level_per_eV_per_atom": 0.11, "mean_states_per_eV_per_atom_in_ranges_from_the_fermi_level": {"−1.5 to 0 eV": 0.056, "−0.3 to 0 eV": 0.12, "0 to 0.3 eV": 0.17, "0 to 1.5 eV": 0.22}, "shares_at_the_fermi_level_percent": {"Tl 6s": 48, "F 2p": 30, "Cu 3d": 10, "Tl 6p": 4, "the rest": 8}, "states_at_the_fermi_level_per_eV_per_atom_of_its_element": {"Tl 6s": 0.32, "Tl 6p": 0.025, "Cu 3d": 0.13, "F 2p": 0.051}}, "structure": {"cell": {"a": 4.142, "b": 5.371, "c": 7.465, "alpha": 86.72, "beta": 88.73, "gamma": 86.77}, "sites": [["Na", "1a", 0, 0, 0], ["Tl", "2i", 0.4343, 0.4931, 0.2485], ["Cu", "1b", 0, 0, 0.5], ["F", "2i", 0.0807, 0.3357, 0.7516], ["F", "2i", 0.1175, 0.1507, 0.2775], ["F", "2i", 0.3681, 0.7523, 0.4977], ["F", "2i", 0.4302, 0.7406, 0.9867]], "relaxed_in": "r²SCAN+U (U = 3 eV on Cu)", "starting_structure": "a calculated one from the Alexandria database"}, "ground_state": {"method": "r²SCAN+U", "program": "our DFT code", "energy_above_hull_meV_per_atom": 72, "magnetic_order": "antiferromagnetic"}, "notes_on_the_results": {"notes": ["Within 1.5 eV of the Fermi level the density of states, per eV and atom and averaged over about 0.1 eV, is highest (0.33) at +0.80 eV. It stays above half of that from +0.18 to +1.13 eV. Unaveraged, it is under 0.002, as in a gap or a very light band, from about −3.01 to −1.36 eV.", "The remaining notes are on the crystal's structure and ground state.", "The electrons with a U may settle in several states, and this is the lowest that a search found in this cell.", "The ground state's Fermi level lies about 1.4 eV above a gap of about 1.6 eV, with 2 electrons between them for every 24 atoms.", "The crystal comes out as a metal with its U, which suits insulators: a U favours moments, and an order of charges or orbitals that would open a gap can be missed."]}, "run_times": {"this_property": ["Our DFT code, r²SCAN+U single point with density of states (24 atoms, 180 k-points, 1,089-point k-mesh for the density of states, spin-polarised): 2.0 min on 16 vCPUs (AMD EPYC)."]}}